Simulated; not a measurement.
{"formula": "Fe5Co", "space_group": "P-1", "property": "orbital make-up of the electronic states", "method": {"name": "r²SCAN, with Löwdin's projections of the states", "program": "our DFT code", "known_error": "In our tests on 61 crystals, our DFT code and VASP agreed within 0.05 eV on a centre and 1 point on a share nine times in ten, but another choice of orbitals often changes a share by 10 to 60% of itself, and typically moves a centre by 0.1 eV, or by 0.3 for an early metal's d and 0.7 for a metal's p."}, "notes": ["Our DFT code projects the states on free atoms' orbitals, made orthogonal by Löwdin's method, and our own script averages over energy, so counts and shares are approximate.", "A shell's centre is the mean energy of the middle 80% of its filled states, over all its element's atoms, and its marks are the means around their 10% and 90% points. Its count includes its share of the bonds, so a formally empty shell has one too.", "Energies are from the Fermi level, and states are counted down to −12 eV. A shell may have gaps between its marks, so its centre is a mean and needn't be a level. Weight in a distant band can pull a mark far out, and the centre too.", "Densities of states are of both spins, and are converged to about 5%, except beside narrow peaks and in dips. Those at the Fermi level are averaged over about 0.1 eV, so beside a steep edge they take in its tail.", "The rest of the states lies in shells that aren't named, such as most elements' outer s, or in no orbital, as between the atoms. Most metals' empty p shells aren't projected on, so their neighbours' counts and shares take in part of that weight.", "The remaining notes are on the crystal's structure and ground state.", "r²SCAN puts the magnetic metals Cr, Fe and Co too low in energy beside many of their compounds, so one that has been made can seem unstable, most of all where that element is among its competing phases.", "r²SCAN can give a metal moments that are too large, or that the real one lacks, and can choose the wrong order."], "caution": "The crystal's structure or ground state is in some doubt; see the notes after the results.", "structure": {"cell": {"a": 2.48, "b": 4.712, "c": 6.185, "alpha": 78.11, "beta": 82.28, "gamma": 79.74}, "sites": [["Fe", "1a", 0, 0, 0], ["Fe", "2i", 0.1727, 0.1679, 0.3312], ["Fe", "2i", 0.3393, 0.3335, 0.6679], ["Co", "1e", 0.5, 0.5, 0]], "relaxed_in": "r²SCAN", "starting_structure": "a calculated one from the Alexandria database"}, "values": {"filled_shells": {"Fe 3d": {"electrons_per_atom": 6.8, "centre_eV": -2.36, "lower_mark_eV": -4.5, "upper_mark_eV": -0.7}, "Co 3d": {"electrons_per_atom": 7.7, "centre_eV": -2.67, "lower_mark_eV": -4.6, "upper_mark_eV": -1.1}}, "states_at_the_fermi_level_per_eV_per_atom": 0.53, "mean_states_per_eV_per_atom_in_ranges_from_the_fermi_level": {"−1.5 to 0 eV": 1.37, "−0.3 to 0 eV": 0.72, "0 to 0.3 eV": 0.38, "0 to 1.5 eV": 0.53}, "shares_at_the_fermi_level_percent": {"Fe 3d": 79, "Co 3d": 8, "the rest": 13}, "states_at_the_fermi_level_per_eV_per_atom_of_its_element": {"Fe 3d": 0.5, "Co 3d": 0.26}}, "ground_state": {"method": "r²SCAN", "program": "our DFT code", "energy_above_hull_meV_per_atom": 21, "magnetic_order": "ferromagnetic"}, "notes_on_the_results": {"notes": ["Within 1.5 eV of the Fermi level the density of states, per eV and atom and averaged over about 0.1 eV, is highest (1.89) at the lower end of that range. Within 1.5 eV of the Fermi level it is lowest (0.32) at +0.35 eV.", "The remaining notes are on the crystal's structure and ground state.", "Another structure of this formula, one from Alexandria in space group Cmmm, lies 16 meV per atom below the crystal."]}, "run_times": {"this_property": ["Our DFT code, r²SCAN single point with density of states (6 atoms, 720 k-points, 4,455-point k-mesh for the density of states, spin-polarised): 1.8 min on 16 vCPUs (AMD EPYC)."]}}